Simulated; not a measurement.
{"molecule": "CFBrI", "what": "The cross section and rate for the ionisation of bromofluoroiodomethyl radical by electrons, with its polarisability, in the gas", "formula": "CBrFI", "about": "Each species is calculated as one molecule in vacuum, in its lowest form found. Molecules are chosen to fill series, and some have never been made.", "series": ["The ions of CBrIX, in the gas", "The ions of CFIX, in the gas", "The ions of CFBrX, in the gas", "The ions of CFₙBrI, in the gas", "The ions of CFBrₙI, in the gas", "The ions of CFBrIₙ, in the gas"], "method": {"structure": "The lowest form found of the neutral, a doublet, from starts that the learned potential OrbMol-v2 proposed. It was relaxed in ωB97X-D3(BJ), in PySCF.", "cross_section": "The binary-encounter-Bethe (BEB) model of Kim and Rudd (Phys. Rev. A 50, 3954), a formula with no fitted constant, on the binding and kinetic energies of Hartree–Fock orbitals from PySCF 2.15.1. Those are in def2-TZVP. The level with the largest share (80%) of the orbital that ωB97X-D3(BJ)'s ion lacks is moved to ωB97M-V's vertical ionisation energy, as is any that lies above that, and the others keep Hartree–Fock's energies, which are often too deep. The rates depend strongly on those levels, so they're rougher than the peak. It's the total over all the ions that a collision gives, but leaves out excitation followed by autoionisation. Orbitals of like energies are listed together. Atoms beyond Ne have that basis uncontracted, and SBKJC core potentials, after Huo and Kim (Chem. Phys. Lett. 319, 576). Ionisation from those cores is left out.", "on_G₀W₀'s_levels": "The same sum, on ωB97X-D3(BJ)'s orbitals in that basis, with their binding energies from PySCF's G₀W₀ (density-fitted, by analytic continuation), and with no level moved. Each estimates a band of the photoelectron spectrum, without spin–orbit coupling, though beyond about 20 eV a real band often breaks up into satellites. Levels that DFT puts deeper than 40 eV only keep DFT's energies, and are marked so. A level's make-up is Löwdin's, in the free atoms' orbitals. Each spin has levels of its own, which only roughly stand for the ion's multiplets.", "dipole_and_polarisability": "ωB97M-V without its VV10 term, in PySCF, with all electrons in x2c-TZVPPall and diffuse functions. The polarisability is the electronic part alone, from the dipole in small static fields."}, "checks_against_measurements": ["On 13 measured peak cross sections of main-group molecules (etchants, CO2 and halides of Si, Ga, Ge and Sn), BEB on Hartree–Fock's levels is off by a mean of 1.54 Å² (20.6%), and it misses the limits that were set beforehand (20% in values, 50% in their differences, and 85% of those with the right sign). Its mean signed error is -9.8%, and its largest is 3.71 Å². Its differences between related molecules are 38% off, and 10 of the 11 that are clearly not zero have the right sign. On those 13, BEB on G₀W₀'s levels is off by 22.7%, and misses the limits too. On 7 more (alcohols, oxides of nitrogen and C2H2), which are too few to judge, the two are off by 12.5% and 20.6%, or 16.1% and 19.5% with a rough value for SiMe4.", "The rates, and the cross sections away from the peak, aren't checked.", "On 240 measured photoelectron bands up to 20 eV, of 50 small closed-shell molecules with no metal (matched in order), G₀W₀ is off by a mean of 0.24 eV (1.6%) and at most 1.0 eV, which passes the limit of 3% that was set beforehand. On 58 measured first bands of closed shells, many with heavy atoms, G₀W₀ is off by a mean of 0.15 eV (1.3%) and at most 0.5 eV, which passes the limit of 3% that was set beforehand. Radicals' aren't checked.", "On 16 measured polarisabilities (of hydrides, halides, three metallocenes and OsO4), ωB97M-V is off by a mean of 0.31 Å³ (3.6%), which passes the limit of 6% that was set beforehand, as do its trends. It had no case like this one, so this counts as unchecked."], "vertical_ionisation_energy_eV": {"ωB97M-V": 8.45, "PBE0-D3(BJ)": 8.53, "r²SCAN-D4": 8.46, "B2GP-PLYP-D3(BJ)": 8.42, "CCSD(T)": 8.42}, "Hartree–Fock_orbitals_[binding_eV,kinetic_eV,electrons]": [[9.9, 28.1, 1, "moved to the ionisation energy"], [10.7, 15.2, 3], [11.3, 19.9, 1], [12.3, 19.5, 3], [13.6, 32.4, 1], [14.2, 34.9, 2], [17.6, 36.4, 1], [18.8, 44.8, 1], [19.2, 77.9, 1], [20.1, 73.7, 2], [20.8, 74.4, 1], [23.0, 62.9, 1], [23.6, 51.2, 1], [26.1, 20.7, 1], [26.7, 25.0, 1], [30.0, 19.5, 1], [30.6, 24.2, 1], [45.5, 100.3, 2], [310.8, 436.4, 2], [717.0, 1013.4, 2]], "BEB_cross_section_Å²": {"10 eV": 0.169, "12 eV": 0.736, "15 eV": 2.38, "20 eV": 4.89, "30 eV": 8.17, "50 eV": 10.6, "70 eV": 11.0, "100 eV": 10.5, "200 eV": 8.17, "500 eV": 4.74, "1000 eV": 2.86}, "its_peak": {"eV": 68, "Å²": 11.0}, "BEB_rate_coefficient_for_Maxwellian_electrons_m³_per_s": {"kT = 2 eV": {"value": 4.2e-16, "with_the_methods'_highest_and_lowest_ionisation_energies": [4.1e-16, 4.2e-16]}, "kT = 3 eV": {"value": 3.1e-15, "with_the_methods'_highest_and_lowest_ionisation_energies": [3e-15, 3.1e-15]}, "kT = 5 eV": {"value": 1.8e-14, "with_the_methods'_highest_and_lowest_ionisation_energies": [1.8e-14, 1.8e-14]}, "kT = 10 eV": {"value": 8.5e-14, "with_the_methods'_highest_and_lowest_ionisation_energies": [8.5e-14, 8.6e-14]}}, "on_G₀W₀'s_levels": {"G₀W₀_levels_[binding_eV,kinetic_eV,electrons,make-up]": [[8.8, 37.7, 1, "36% C 2p, 29% I 5p"], [10.4, 16.0, 3, "80% I 5p"], [10.8, 18.0, 1, "67% I 5p, 27% Br 4p"], [11.7, 20.4, 2, "78% Br 4p"], [11.9, 22.9, 1, "68% Br 4p"], [12.7, 33.1, 1, "47% Br 4p, 22% C 2p"], [12.9, 42.3, 1, "26% Br 4p, 26% F 2p"], [13.2, 43.4, 1, "28% F 2p, 27% Br 4p"], [16.4, 55.9, 1, "48% F 2p"], [16.9, 60.9, 1, "59% F 2p"], [17.0, 48.6, 1, "33% F 2p"], [17.6, 65.1, 3, "65% F 2p"], [20.9, 62.6, 2, "48% F 2p"], [23.0, 19.0, 2, "57% I 5s"], [26.1, 20.8, 2, "64% Br 4s"], [39.0, 99.9, 2, "77% F 2s"], [284.4, 435.9, 2, "100% C 1s", "DFT's"], [675.3, 1012.8, 2, "100% F 1s", "DFT's"]], "BEB_cross_section_Å²": {"10 eV": 0.102, "12 eV": 0.81, "15 eV": 2.66, "20 eV": 5.38, "30 eV": 8.99, "50 eV": 11.6, "70 eV": 12.0, "100 eV": 11.5, "200 eV": 8.9, "500 eV": 5.15, "1000 eV": 3.11}, "its_peak": {"eV": 68, "Å²": 12.0}, "BEB_rate_coefficient_for_Maxwellian_electrons_m³_per_s": {"kT = 2 eV": 4.4e-16, "kT = 3 eV": 3.3e-15, "kT = 5 eV": 2e-14, "kT = 10 eV": 9.4e-14}, "agreement": "Its first level, at 8.77 eV, is 3% above ωB97M-V's vertical ionisation energy without its spin–orbit shift. Its peak is 9% above that on Hartree–Fock's levels, and its rate at kT = 3 eV is 8% above theirs."}, "in_ωB97M-V": {"dipole_moment_D": 0.74, "mean_polarisability_Å³": 10.6}, "atoms_in_ωB97X-D3(BJ)_Å": "C 0.000 0.000 0.000; F 0.841 -0.721 -0.733; Br 0.348 1.836 -0.070; I -0.493 -0.847 1.822", "run_times": ["ωB97X-D3(BJ) relaxations of a neutral species, with its vibrations, and its single points in four functionals and with spin–orbit coupling, and its ions at that structure, its Hartree–Fock orbitals and its dipole in small fields, in PySCF (4 atoms): 302 s on 4 vCPUs (AMD EPYC).", "ωB97X-D3(BJ) single points of a neutral and its cation, with the neutral's Hartree–Fock orbitals and G0W0 levels, in PySCF (4 atoms): 70 s on 4 vCPUs (AMD EPYC)."]}